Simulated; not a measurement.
{"formula": "C6H8IN3O2", "space_group": "P-1", "property": "relaxed structure and formation energy", "method": {"name": "r²SCAN+rVV10", "program": "dft", "known_error": "On molecular and organic crystals with hydrogen in our tests, none with a Hubbard U, it put 14 formation energies 0.1 eV per atom below their measured enthalpies, and made volumes 5% too small, on average. Its competing phases and elements may have used any of our builds. Put on one zero, their energies agreed within 0.13 meV per atom in nine of ten, but about one magnetic run in fifty ended in another state."}, "notes": ["The values with spin–orbit coupling rest on a further run, with no atom moved. All the others leave it out.", "The hull is built from a list of measured and predicted phases of these elements, in the same method. Most of those were relaxed by a learned potential and then loosely by DFT, which in a few left the potential's cell as it was.", "The formation energy leaves out zero-point energy, which matters with so much hydrogen.", "The cohesive energy is relative to free atoms, and not to free molecules.", "An organic compound can lie far above the hull and still keep, since its bonds change only over high barriers.", "The groups are judged by their atoms' distances, and leave out bonds to metals.", "A label such as C1 counts that element's sites, in the structure's order.", "The formation energy is relative to graphite, H₂ molecules, O₂ molecules, N₂ molecules and solid I₂.", "Our list of phases has no other structure of this formula, so none was compared.", "In a crystal of molecules, the gap in r²SCAN+rVV10 was typically 35 to 45% narrower than by G₀W₀ in our tests."], "structure": {"cell": {"a": 6.202, "b": 7.55, "c": 9.438, "alpha": 85.59, "beta": 84.99, "gamma": 73.12}, "sites": [["C", "2i", 0.0705, 0.0402, 0.3278], ["C", "2i", 0.0956, 0.1938, 0.9086], ["C", "2i", 0.1124, 0.2011, 0.7475], ["C", "2i", 0.2583, 0.7481, 0.3589], ["C", "2i", 0.2658, 0.0248, 0.3935], ["C", "2i", 0.3227, 0.5441, 0.3574], ["H", "2i", 0.0645, 0.719, 0.0468], ["H", "2i", 0.1307, 0.0522, 0.9531], ["H", "2i", 0.0932, 0.342, 0.7038], ["H", "2i", 0.2424, 0.4855, 0.4498], ["H", "2i", 0.2746, 0.1142, 0.7066], ["H", "2i", 0.2736, 0.4973, 0.262], ["H", "2i", 0.3277, 0.1348, 0.4249], ["H", "2i", 0.5049, 0.4903, 0.3617], ["O", "2i", 0.0767, 0.6503, 0.6725], ["O", "2i", 0.2482, 0.8081, 0.7829], ["N", "2i", 0.0667, 0.8616, 0.3062], ["N", "2i", 0.0946, 0.7978, 0.7116], ["N", "2i", 0.3801, 0.8441, 0.4125], ["I", "2i", 0.3527, 0.2947, 0.9857]], "relaxed_in": "r²SCAN+rVV10", "before_relaxation": {"source": "a measured one from the Crystallography Open Database", "space_group": "P-1", "cell": {"a": 6.192, "b": 7.74, "c": 10.001, "alpha": 89.07, "beta": 86.9, "gamma": 73.1}, "sites": [["C", "2i", 0.0688, 0.043, 0.3273], ["C", "2i", 0.0857, 0.1992, 0.9026], ["C", "2i", 0.126, 0.192, 0.755], ["C", "2i", 0.2485, 0.759, 0.3558], ["C", "2i", 0.2521, 0.0265, 0.3989], ["C", "2i", 0.3122, 0.5598, 0.35], ["H", "2i", 0.0608, 0.7168, 0.0734], ["H", "2i", 0.0879, 0.0809, 0.9371], ["H", "2i", 0.1235, 0.3102, 0.7202], ["H", "2i", 0.2274, 0.5159, 0.4187], ["H", "2i", 0.272, 0.1076, 0.7306], ["H", "2i", 0.2799, 0.5229, 0.2639], ["H", "2i", 0.2948, 0.1231, 0.4312], ["H", "2i", 0.4708, 0.5112, 0.3634], ["O", "2i", 0.0792, 0.655, 0.6691], ["O", "2i", 0.2355, 0.8092, 0.7881], ["N", "2i", 0.0618, 0.8695, 0.3013], ["N", "2i", 0.0929, 0.7976, 0.7133], ["N", "2i", 0.3651, 0.8518, 0.4173], ["I", "2i", 0.3508, 0.2871, 0.9867]]}}, "values": {"formation_energy_eV_per_atom": -0.09, "energy_above_hull_meV_per_atom": 404, "cohesive_energy_eV_per_atom": 4.41, "band_gap_eV": 2.5, "gap_is_direct": false, "least_direct_gap_eV": 2.52, "density_g_per_cm3": 2.22, "volume_Å3_per_atom": 10.52, "magnetic_order": "none", "formation_energy_with_spin_orbit_eV_per_atom": -0.089, "band_gap_with_spin_orbit_eV": 2.41, "least_direct_gap_with_spin_orbit_eV": 2.43, "covalent_groups_of_non_metals_per_formula_unit": {"C6H8IN3O2": 1}, "dimensions_of_bonding": 0, "is_polar": false, "nearest_neighbours_Å": {"C–H": 1.08, "O–N": 1.24, "C–N": 1.34, "C–I": 2.16}, "neighbours": {"C1 and C4": "1 C at 1.38 to 1.48 Å and 2 N at 1.34 to 1.40 Å", "C2": "2 H at 1.09 Å (112° apart), 1 C at 1.51 Å and 1 I at 2.16 Å (C–C–I 110°)", "C3": "2 H at 1.09 Å (108° apart), 1 N at 1.47 Å and 1 C at 1.51 Å (N–C–C 111°)", "C5": "1 H at 1.08 Å, 1 N at 1.35 Å and 1 C at 1.38 Å (N–C–C 109°)", "C6": "3 H at 1.09 Å and 1 C at 1.48 Å", "H1, H2, H3, H4, H5, H6, H7 and H8": "1 C at 1.08 to 1.09 Å", "O1 and O2": "1 N at 1.24 Å", "N1": "3 C (1 at 1.36, 1 at 1.39 and 1 at 1.47 Å)", "N2": "2 O at 1.24 Å (124° apart) and 1 C at 1.40 Å", "N3": "2 C at 1.34 and 1.35 Å (106° apart)", "I": "1 C at 2.16 Å"}, "lowest_mixture_of_other_formulas": [{"formula": "NH4I", "space_group": "P4/nmm", "share_of_atoms": 0.3, "formation_energy_eV_per_atom": -0.499, "structure_is_from": "the Materials Project"}, {"formula": "C", "share_of_atoms": 0.263}, {"formula": "NH4HCO3", "space_group": "Pccn", "share_of_atoms": 0.25, "formation_energy_eV_per_atom": -0.965, "structure_is_from": "the Materials Project"}, {"formula": "NH4CH2O2N", "space_group": "Ibam", "share_of_atoms": 0.138, "formation_energy_eV_per_atom": -0.731, "structure_is_from": "the Materials Project"}, {"formula": "N2", "space_group": "P4_2/mnm", "share_of_atoms": 0.05, "formation_energy_eV_per_atom": -0.047, "structure_is_from": "the Materials Project"}], "energy_above_that_mixture_meV_per_atom": 404}, "measured": ["Measured at 298 K: a = 6.192 Å, b = 7.740 Å, c = 10.001 Å, α = 89.07°, β = 86.90° and γ = 73.10° (Yang et al., Acta Crystallographica E, 2005; COD 2206704). The relaxed volume is 8.1% smaller. In the measured cell, the relaxed fractional coordinates put every atom but H within 0.15 Å of its measured place, and every H within 0.39 Å. A measured place of H is often rough, above all where it was found with X-rays, which hardly see H and put it too near the atom that it is bonded to. One C atom's nearest C in the measured crystal lies at 1.35 Å, and in the relaxed one those two lie 1.38 Å apart. Either the calculation or the measurement may be at fault, since published coordinates are often much less sure than the cell.", "Measured: volume 11.45 Å³/atom (298 K, diffraction)."], "notes_on_the_results": {"notes": ["DFT reaches this structure both by itself and after a learned potential has taken the relaxation's first steps. No distortion of lower symmetry was looked for, except any that an order of spins or orbitals brings, so the crystal may be unstable against one.", "Its volume ends 8% smaller than in the measured structure from which it began. The calculation leaves out thermal and zero-point expansion.", "The strongest bonds, judged by their lengths, form separate C₆H₈O₂N₃I groups, and the shortest contact between those is H–H at 2.10 Å. Between atoms other than H it is C–O at 3.18 Å.", "The relaxed crystal is itself among the listed phases, and the Materials Project or the COD lists a sample in its space group.", "No moments survive from a start with parallel spins.", "The band gap is indirect, from a point near k = (0.45, 0.2, −0.22) to the zone-boundary point k = (0.5, 0, 0). At their nearest, the two edges' k-points lie 0.25 Å⁻¹ apart. The least direct gap lies at a point near k = (0.5, 0.19, −0.2). Here k is in the reciprocal axes of the conventional cell."]}, "run_times": {"relaxation_and_ground_state": ["The learned potential PET-MAD, first guess at the structure, which DFT may not use (40 atoms): 23 s on 4 vCPUs (Intel Xeon).", "r²SCAN+rVV10 single point, 3 runs (40 atoms): from 8 s (18 k-points) to 11 s (24 k-points, spin-polarised) on 16 vCPUs (AMD EPYC), summing to 30 s.", "r²SCAN+rVV10 relaxation, 5 runs (40 atoms): from 8 s (24 k-points, 2 steps) to 33 s (24 k-points, 16 steps) on 16 vCPUs (AMD EPYC), summing to 1.7 min.", "r²SCAN+rVV10 single point with band energies, 3 runs (40 atoms, 24 k-points): from 12 s (bands at 66 k-points) to 19 s (bands at 117 k-points) on 16 vCPUs (AMD EPYC), summing to 44 s.", "r²SCAN+rVV10+SOC single point with band energies (40 atoms, 18 k-points, bands at 15 k-points): 21 s on 16 vCPUs (AMD EPYC).", "Together these used 54 vCPU-minutes."]}}